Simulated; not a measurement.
{"formula": "BaEuPBr", "space_group": "R3m", "property": "plasma frequency and Fermi velocity", "method": {"name": "r²SCAN+rVV10", "program": "The DFT code and BoltzTraP2 26.3.1", "known_error": "In our tests on 28 metals, its plasma frequencies missed the measured ones by 13% in the median and were mostly too high, most of all in the magnets Fe and FeSn, at 1.7 and 2.6 times the measured."}, "notes": ["BoltzTraP2 interpolated the bands from 438 irreducible k-points. The sums over the Fermi surface are at 300 K, without spin–orbit coupling. The plasma frequency is Drude's, unscreened. All electrons are taken to have one mean free path λ, which isn't calculated. Correlations that make electrons heavier are left out.", "These are the figures of the magnetic order that is given, and can change much with that order.", "The remaining notes are on the crystal's structure and ground state.", "r²SCAN can make the volume of a compound of divalent Eu 5% too small."], "caution": "Some of these results are doubtful; see the notes after them.", "structure": {"cell": {"a": 4.468, "c": 22.509}, "sites": [["Ba", "3a", 0, 0, 0], ["Eu", "3a", 0, 0, 0.477], ["P", "3a", 0, 0, 0.746], ["Br", "3a", 0, 0, 0.2324]], "relaxed_in": "r²SCAN+rVV10", "starting_structure": "a calculated one from the Open Quantum Materials Database"}, "values": {"plasma_frequency_eV": 0.72, "rms_fermi_velocity_1e5_m_per_s": 1.43, "resistivity_times_mean_free_path_1e-16_ohm_m2": 225, "lowest_plasma_frequency_eV": 0.65, "highest_plasma_frequency_eV": 0.74, "resistivity_times_mean_free_path_along_best_axis_1e-16_ohm_m2": 197, "resistivity_times_mean_free_path_along_worst_axis_1e-16_ohm_m2": 310, "spin_polarisation_of_current_percent": 85}, "ground_state": {"method": "r²SCAN+rVV10", "program": "dft", "energy_above_hull_meV_per_atom": 23, "magnetic_order": "ferromagnetic", "kind_of_order_is_decided_in_this_method": false}, "notes_on_the_results": {"notes": ["The plasma frequency is 0.74 eV in the ab plane and 0.65 along c, with a root mean square of 0.72.", "The resistivity times λ is 197 × 10⁻¹⁶ Ω m² in the ab plane and 310 along c, with a harmonic mean of 225.", "The mean plasma frequency is 0.69 eV for the majority spin and 0.20 eV for the minority spin, which add in squares. In these sums the two spins have 0.30 and 0.01 states per eV and atom, with root-mean-square velocities of 1.40 and 1.96 × 10⁵ m/s. With one relaxation time, the current's spin polarisation is 85%, in favour of the majority spin.", "r²SCAN+rVV10 puts europium's filled 4f states too high, so the real crystal may be a semiconductor, with no Fermi surface.", "The remaining notes are on the crystal's structure and ground state.", "The magnetic order is undecided, since the lowest states are too close to rank with confidence.", "r²SCAN puts europium's filled 4f states too high, which often closes a gap, and then makes its magnetic order unreliable. In that functional the crystal's electrons nearly fill whole bands, so the real one may well be a semiconductor.", "r²SCAN+rVV10 can choose the wrong magnetic order in a metal."]}, "run_times": {"this_property": ["r²SCAN+rVV10 single point with band energies, 5 runs (4 atoms, 2,048 k-points, spin-polarised): from 29 s (bands at 169 k-points) to 53 s (bands at 320 k-points) on 16 vCPUs (Intel Xeon), summing to 3.3 min.", "BoltzTraP2, band interpolation and Boltzmann transport, 3 runs (4 atoms, 9 bands): from 8 s (66 irreducible k-points) to 12 s (438 irreducible k-points) on 4 vCPUs (Intel Xeon), summing to 32 s.", "Together these used 55 vCPU-minutes."]}}